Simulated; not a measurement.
{"formula": "Sr3GaN3", "space_group": "P6_3/m", "property": "Raman spectrum", "method": {"name": "harmonic modes at Γ, from force constants, Born charges and Raman tensors by perturbation theory in r²SCAN, with Placzek's formula for a powder's areas at 532 nm and 300 K, off resonance", "program": "The DFT code, with our own scripts for the modes, their symmetries and their areas", "known_error": "In our tests on 40 insulators, half of 110 measured Raman lines were met within 1.4%, and nine in ten within 7%; the line of largest area was the one that is measured strongest in 8 of 10 crystals (whose spectra we took from memory), and no efficiency was set against a measured one."}, "notes": ["Strongest means of largest area. Widths aren't calculated, and a narrow line may stand taller.", "Only a few kinds of bond are examined in naming a mode's motion, so it may also stretch others."], "caution": "Some of these results are doubtful; see the notes after them.", "structure": {"cell": {"a": 7.57, "c": 5.408}, "sites": [["Sr", "6h", 0.358, 0.0719, 0.25], ["Ga", "2c", "1/3", "2/3", 0.25], ["N", "6h", 0.0956, 0.693, 0.25]], "relaxed_in": "r²SCAN", "starting_structure": "a measured one from the Crystallography Open Database"}, "values": {"lines_allowed_by_symmetry": 11, "strongest_line_cm-1": 135, "strongest_line_percent_of_area": 36, "strongest_line_efficiency_1e-9_per_cm_per_sr": 1300, "total_efficiency_1e-9_per_cm_per_sr": 3500, "lines": [{"frequency_cm-1": 106, "symmetry": "E2g", "area_percent_of_strongest": 13, "kinetic_energy_and_motion": "Sr 92%"}, {"frequency_cm-1": 119, "symmetry": "E1g", "area_percent_of_strongest": 39, "kinetic_energy_and_motion": "Sr 100%"}, {"frequency_cm-1": 120, "symmetry": "E2g", "area_percent_of_strongest": 7, "kinetic_energy_and_motion": "Sr 56%, Ga 34%"}, {"frequency_cm-1": 135, "symmetry": "Ag", "area_percent_of_strongest": 100, "kinetic_energy_and_motion": "Sr 98%"}, {"frequency_cm-1": 161, "symmetry": "Ag", "area_percent_of_strongest": 26, "kinetic_energy_and_motion": "Sr 98%"}, {"frequency_cm-1": 208, "symmetry": "E2g", "area_percent_of_strongest": 14, "kinetic_energy_and_motion": "Sr 49%, Ga 36%"}, {"frequency_cm-1": 270, "symmetry": "E1g", "area_percent_of_strongest": 18, "kinetic_energy_and_motion": "N 100%; turns GaN₃ groups"}, {"frequency_cm-1": 327, "symmetry": "Ag", "area_percent_of_strongest": 27, "kinetic_energy_and_motion": "N 96%; turns GaN₃ groups"}, {"frequency_cm-1": 415, "symmetry": "E2g", "area_percent_of_strongest": "<1", "kinetic_energy_and_motion": "N 90%; bends GaN₃ groups"}, {"frequency_cm-1": 548, "symmetry": "E2g", "area_percent_of_strongest": 18, "kinetic_energy_and_motion": "N 83%, Ga 16%; stretches Ga–N antisymmetrically"}, {"frequency_cm-1": 590, "symmetry": "Ag", "area_percent_of_strongest": 15, "kinetic_energy_and_motion": "N 100%; stretches Ga–N symmetrically"}], "optical_modes_by_where_symmetry_allows_them": {"Raman": "4Ag + 2E1g + 5E2g", "infrared": "2Au + 4E1u", "neither Raman nor infrared": "3Bg + 4Bu + 2E2u"}, "mean_electronic_permittivity": 6.07}, "ground_state": {"method": "r²SCAN", "program": "dft", "energy_above_hull_meV_per_atom": 0, "magnetic_order": "none"}, "notes_on_the_results": {"notes": ["In the vibration at 135 cm⁻¹, with the largest move of an atom taken as 0.1 Å, the first-order changes of length include −0.09 to +0.12 Å for Sr–N (2.55 to 2.72 Å long, and changing most at 2.68).", "With a least direct gap of only 0.98 eV in r²SCAN, the Raman strengths are rough, and in our test a gap of 1.2 eV gave ZnO the wrong strongest line. They grow fast as a gap narrows, so any error in the gap shows in them, and a laser of 2.33 eV that is near the real gap, or above it, gives other strengths, by resonance.", "A separate calculation of its harmonic spectrum, by frozen waves, found no imaginary mode at its own wavevectors.", "The remaining notes are on the crystal's structure and ground state.", "At its size, the gap in r²SCAN is typically 20 to 40% too narrow, by our tests, and can be under half the real one."]}, "run_times": {"this_property": ["r²SCAN DFPT Γ-point phonons, permittivity and Born charges with their ground state (14 atoms, 96 k-points, further k-points of its own for the field's response): 2.0 min on 4 vCPUs (AMD EPYC 9R45).", "r²SCAN DFPT Raman tensors and χ⁽²⁾ with their ground state (14 atoms, 45 k-points, 288-point k-mesh for the density and further k-points of its own for the field's response): 5.5 min on 16 vCPUs (AMD EPYC).", "Together these used 96 vCPU-minutes."]}}